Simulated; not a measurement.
{"formula": "Au8Zn2Ge", "space_group": "Cm", "property": "orbital make-up of the electronic states", "method": {"name": "r²SCAN, with Löwdin's projections of the states", "program": "our DFT code", "known_error": "In our tests on 61 crystals, our DFT code and VASP agreed within 0.05 eV on a centre and 1 point on a share nine times in ten, but another choice of orbitals often changes a share by 10 to 60% of itself, and typically moves a centre by 0.1 eV, or by 0.3 for an early metal's d and 0.7 for a metal's p."}, "notes": ["Our DFT code projects the states on free atoms' orbitals, made orthogonal by Löwdin's method, and our own script averages over energy, so counts and shares are approximate.", "A shell's centre is the mean energy of the middle 80% of its filled states, over all its element's atoms, and its marks are the means around their 10% and 90% points. Its count includes its share of the bonds, so a formally empty shell has one too.", "In our tests against measurement (in arXiv:1505.05245 and arXiv:2007.11150), r²SCAN put the d states of Zn and Cd 1.6 to 3.2 eV too high.", "Energies are from the Fermi level, and states are counted down to −12 eV, or −17 for Zn 3d, Ge 4s and Ge 4p. A shell may have gaps between its marks, so its centre is a mean and needn't be a level. Weight in a distant band can pull a mark far out, and the centre too.", "Densities of states are of both spins, and are converged to about 5%, except beside narrow peaks and in dips. Those at the Fermi level are averaged over about 0.1 eV, so beside a steep edge they take in its tail.", "These states are calculated without spin–orbit coupling, which would split Au 5d."], "caution": "Some of these results are doubtful; see the notes after them.", "structure": {"cell": {"a": 7.933, "b": 10.904, "c": 4.761, "beta": 111.82}, "sites": [["Au", "2a", 0, 0, 0], ["Au", "2a", 0.2957, 0, 0.7937], ["Au", "4b", 0.021, 0.2768, 0.9347], ["Au", "4b", 0.2138, 0.3659, 0.5473], ["Au", "4b", 0.3297, 0.1411, 0.3144], ["Zn", "4b", 0.0299, 0.1489, 0.4622], ["Ge", "2a", 0.6782, 0, 0.0379]], "relaxed_in": "r²SCAN", "starting_structure": "a calculated one from the Alexandria database"}, "values": {"filled_shells": {"Au 5d": {"electrons_per_atom": 9.7, "centre_eV": -4.67, "lower_mark_eV": -6.6, "upper_mark_eV": -2.8}, "Zn 3d": {"electrons_per_atom": 10.0, "centre_eV": -7.74, "lower_mark_eV": -8.0, "upper_mark_eV": -6.6}, "Ge 4s": {"electrons_per_atom": 1.8, "centre_eV": -8.45, "lower_mark_eV": -10.8, "upper_mark_eV": -1.6}, "Ge 4p": {"electrons_per_atom": 3.1, "centre_eV": -4.03, "lower_mark_eV": -7.4, "upper_mark_eV": -0.6}}, "states_at_the_fermi_level_per_eV_per_atom": 0.25, "mean_states_per_eV_per_atom_in_ranges_from_the_fermi_level": {"−1.5 to 0 eV": 0.29, "−0.3 to 0 eV": 0.26, "0 to 0.3 eV": 0.24, "0 to 1.5 eV": 0.27}, "shares_at_the_fermi_level_percent": {"Au 5d": 21, "Ge 4p": 17, "Ge 4s": 3, "the rest": 59}, "states_at_the_fermi_level_per_eV_per_atom_of_its_element": {"Au 5d": 0.072, "Zn 3d": 0.005, "Ge 4s": 0.089, "Ge 4p": 0.47}}, "ground_state": {"method": "r²SCAN", "program": "our DFT code", "energy_above_hull_meV_per_atom": 42, "magnetic_order": "none"}, "notes_on_the_results": {"notes": ["Within 1.5 eV of the Fermi level the density of states, per eV and atom and averaged over about 0.1 eV, is highest (0.34) at −1.15 eV. Within 1.5 eV of the Fermi level it is lowest (0.24) at +0.20 eV.", "The rest of the states lies in shells that aren't named, such as most elements' outer s, or in no orbital, as between the atoms. At the Fermi level it is so large that the named shells are a poor description. Most metals' empty p shells aren't projected on, so their neighbours' counts and shares take in part of that weight."]}, "run_times": {"this_property": ["Our DFT code, r²SCAN single point with density of states (11 atoms, 288 k-points, 1,815-point k-mesh for the density of states): 1.7 min on 16 vCPUs (AMD EPYC)."]}}